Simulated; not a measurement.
{"formula": "C10H18O6", "space_group": "P2_1/c", "property": "band gap", "method": {"name": "HSE06, without phonons or spin–orbit coupling, but for the values that name the coupling", "program": "dft", "known_error": "In our tests on crystals of molecules or rare-gas atoms, HSE06's gap was 2 to 4.6 eV narrower than our G₀W₀'s and 3.8 narrower than one measured band gap, though 0.3 above one edge of absorption."}, "notes": ["HSE06's band edges were sought on its k-mesh, at points where the ground state's bands lie at or near their edges, and where its own levels pointed to a narrower gap. So a place that symmetry doesn't fix is usually taken from those bands, and is only rough.", "Coordinates of k are in the reciprocal axes of the conventional cell."], "values": {"band_gap_eV": 7.44, "gap_type": "indirect, but nearly direct", "valence_top_at": "Γ", "conduction_bottom_at": "near k = (0.4, 0.03, 0.45)", "least_direct_gap_eV": 7.45, "least_direct_gap_at": "Γ", "band_gap_with_spin_orbit_eV": 7.44}, "structure": {"cell": {"a": 5.713, "b": 10.733, "c": 8.061, "beta": 89.46}, "sites": [["C", "4e", 0.0098, 0.0717, 0.0028], ["C", "4e", 0.0047, 0.6246, 0.6725], ["C", "4e", 0.2353, 0.1102, 0.0887], ["C", "4e", 0.2309, 0.5872, 0.7569], ["C", "4e", 0.2571, 0.0539, 0.2616], ["H", "4e", -0.0066, 0.7261, 0.6664], ["H", "4e", 0.1435, 0.0914, 0.7525], ["H", "4e", 0.1205, 0.0896, 0.3451], ["H", "4e", 0.1995, 0.7064, 0.4151], ["H", "4e", 0.2435, 0.212, 0.0965], ["H", "4e", 0.3605, 0.6092, 0.9836], ["H", "4e", 0.3852, 0.0806, 0.0133], ["H", "4e", 0.3811, 0.627, 0.6891], ["H", "4e", 0.4019, 0.5841, 0.2514], ["O", "4e", 0.1876, 0.6148, 0.4022], ["O", "4e", 0.2241, 0.6376, 0.921], ["O", "4e", 0.4751, 0.0882, 0.334]], "relaxed_in": "r²SCAN+rVV10", "starting_structure": "a measured one from the Crystallography Open Database"}, "ground_state": {"method": "r²SCAN+rVV10", "program": "dft", "energy_above_hull_meV_per_atom": 138, "band_gap_eV": 6.16, "magnetic_order": "none"}, "notes_on_the_results": {"notes": ["Spin–orbit coupling doesn't change the gap in r²SCAN on this structure, and so is taken not to change HSE06's.", "The remaining notes are on the crystal's structure and ground state.", "Its volume ends 6% smaller than in the measured structure from which it began. The calculation leaves out thermal and zero-point expansion."]}, "run_times": {"this_property": ["HSE06 single point with band energies (68 atoms, 12 k-points, bands at 8 k-points): 39 s on 16 vCPUs (Intel Xeon).", "r²SCAN single point, 2 runs (68 atoms): 7 s (24 k-points) and 13 s (84 k-points) on 16 vCPUs.", "r²SCAN single point with band energies, 3 runs (68 atoms, 24 k-points): from 12 s (bands at 15 k-points) to 30 s (bands at 75 k-points) on 16 vCPUs (Intel Xeon), summing to 59 s.", "r²SCAN+SOC single point with band energies (68 atoms, 24 k-points, with a search for the band edges over many further k-points): 25 s on 16 vCPUs (Intel Xeon).", "Together these used 38 vCPU-minutes.", "Of these, the runs added for a study of the band edges with spin–orbit coupling (methods run: r²SCAN, r²SCAN+SOC) used 28 vCPU-minutes.", "A calculation may also rest on runs that weren't added for it."]}}